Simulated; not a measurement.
{"formula": "Zr4GeN2", "space_group": "Cmcm", "property": "plasma frequency and Fermi velocity", "method": {"name": "r²SCAN", "program": "The DFT code and BoltzTraP2 26.3.1", "known_error": "In our tests on 28 metals, its plasma frequencies missed the measured ones by 13% in the median and were mostly too high, most of all in the magnets Fe and FeSn, at 1.7 and 2.6 times the measured."}, "notes": ["BoltzTraP2 interpolated the bands from 430 irreducible k-points. The sums over the Fermi surface are at 300 K, without spin–orbit coupling. The plasma frequency is Drude's, unscreened. All electrons are taken to have one mean free path λ, which isn't calculated. Correlations that make electrons heavier are left out."], "structure": {"cell": {"a": 3.462, "b": 10.982, "c": 11.467}, "sites": [["Zr", "4a", 0, 0, 0], ["Zr", "4c", 0, 0.4246, 0.25], ["Zr", "8f", 0, 0.2638, 0.606], ["Ge", "4c", 0, 0.1101, 0.25], ["N", "8f", 0, 0.3671, 0.0628]], "relaxed_in": "r²SCAN", "starting_structure": "a calculated one from the Alexandria database"}, "values": {"plasma_frequency_eV": 2.98, "rms_fermi_velocity_1e5_m_per_s": 3.66, "resistivity_times_mean_free_path_1e-16_ohm_m2": 21.9, "lowest_plasma_frequency_eV": 2.33, "highest_plasma_frequency_eV": 3.72, "resistivity_times_mean_free_path_along_best_axis_1e-16_ohm_m2": 14.8, "resistivity_times_mean_free_path_along_worst_axis_1e-16_ohm_m2": 32.4}, "ground_state": {"method": "r²SCAN", "program": "dft", "energy_above_hull_meV_per_atom": 71, "magnetic_order": "none"}, "notes_on_the_results": {"notes": ["The plasma frequency is 3.72 eV along a, 2.73 along c and 2.33 along b, with a root mean square of 2.98. On their own k-mesh, these sums have 0.40 states per eV and atom at the Fermi level.", "The resistivity times λ is 14.8 × 10⁻¹⁶ Ω m² along a, 26.0 along c and 32.4 along b, with a harmonic mean of 21.9."]}, "run_times": {"this_property": ["r²SCAN single point with band energies, 5 runs (14 atoms, 216 k-points): from 10 s (bands at 68 k-points) to 25 s (bands at 430 k-points) on 16 vCPUs (AMD EPYC), summing to 85 s.", "BoltzTraP2, band interpolation and Boltzmann transport, 3 runs (14 atoms, 7 bands): from 3 s (68 irreducible k-points) to 3 s (430 irreducible k-points) on 4 vCPUs (Intel Xeon), summing to 9 s.", "Together these used 23 vCPU-minutes."]}}